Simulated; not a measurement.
{"formula": "NaCrS2", "space_group": "R-3m", "property": "band gap and magnetic moments under pressure", "method": {"name": "r²SCAN, from cells of slightly less and more volume with the shape and atoms relaxed, at 0 K", "program": "dft", "known_error": "In our tests of r²SCAN on nine mostly stiff crystals without moments, the gap's dE/d ln V was on average 1.0 eV from the measured one and its dE/dP 7 meV per GPa, though a soft crystal's error per GPa can be many times that, and those tests say nothing of a magnet's slopes."}, "notes": ["The remaining notes are on the crystal's structure and ground state.", "r²SCAN can choose the wrong magnetic order, or give one to a crystal that really has none."], "caution": "Some of these results are doubtful; see the notes after them.", "structure": {"cell": {"a": 3.578, "c": 19.336}, "sites": [["Na", "3a", 0, 0, 0], ["Cr", "3b", 0, 0, 0.5], ["S", "6c", 0, 0, 0.2336]], "relaxed_in": "r²SCAN", "starting_structure": "a measured one from the Crystallography Open Database"}, "values": {"gap_slope_with_pressure_meV_per_GPa": null, "gap_slope_with_log_volume_eV": null, "least_direct_gap_slope_with_log_volume_eV": -0.62, "log_moment_slope_with_log_volume": 0.3, "hydrostatic_bulk_modulus_GPa": 64.5}, "ground_state": {"method": "r²SCAN", "program": "dft", "energy_above_hull_meV_per_atom": 0, "band_gap_eV": 1.76, "magnetic_order": "ferromagnetic", "kind_of_order_is_decided_in_this_method": false}, "notes_on_the_results": {"notes": ["With 2% less and more volume (steps of 0.02 in ln V), and the shape and atoms relaxed, in the same magnetic order, the pressure changes by +1.35 and −1.23 GPa, which is a bulk modulus of 64.5 GPa. Each 1% of volume changes a by 0.27% and c by 0.46%.", "The r²SCAN gap changes by −1 meV when squeezed and by −13 meV when stretched. Those make no single slope, as the bottom of the conduction bands moves to another k-point when stretched. The squeezed side alone gives a dE/d ln V of 0.07 eV and the stretched side −0.65, and neither counts as a result.", "The least direct gap changes by +12 meV when squeezed and by −13 meV when stretched, so its dE/d ln V is −0.62 eV and its dE/dP is 9.6 meV per GPa.", "The integral of the spin density's size, which is 0.85 μB per atom, changes by −0.59% when squeezed and by +0.60% when stretched, so d ln m/d ln V is 0.30. The net moment doesn't change.", "A slope of under 1 eV in the volume is within the method's error, so even its sign is unsure.", "The remaining notes are on the crystal's structure and ground state.", "The magnetic order is undecided, since the lowest states are too close to rank with confidence.", "The gap depends on the order: in r²SCAN and on the same k-points, another state, with opposed spins and no net moment, has a gap that is 0.19 eV wider.", "Without a U, the gap in r²SCAN of a compound with moments on an open d shell can be several times too narrow."]}, "run_times": {"this_property": ["r²SCAN relaxation in a fixed cell, 5 runs (4 atoms, 578 k-points, spin-polarised): from 9 s (1 step) to 13 s (3 steps) on 4 vCPUs (AMD EPYC), summing to 54 s.", "r²SCAN single point with band energies, 3 runs (4 atoms, 578 k-points, bands at 41 k-points, spin-polarised): 8 to 9 s each on 4 vCPUs (AMD EPYC), summing to 25 s.", "Together these used 5.3 vCPU-minutes."]}}